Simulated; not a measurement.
{"formula": "KLi2SnF8", "space_group": "P-1", "property": "band gap", "method": {"name": "HSE06, without phonons or spin–orbit coupling, but for the values that name the coupling", "program": "dft", "known_error": "We have no test on such magnets, and in our tests on 44 magnetic insulators of 3d metals HSE06 missed the measured gap by 0.7 eV on average."}, "notes": ["The least direct gap is taken within one spin.", "That is with the moments along c, and is only an estimate, since a magnet's band edges may be other states in the two methods.", "Coordinates of k are in the reciprocal axes of the conventional cell.", "The remaining notes are on the crystal's structure and ground state.", "r²SCAN can choose the wrong magnetic order, or give one to a crystal that really has none."], "caution": "The crystal's structure or ground state is in some doubt; see the notes after the results.", "values": {"band_gap_eV": 4.3, "gap_type": "indirect, but nearly direct", "valence_top_at": "zone-boundary point k = (0.5, −0.5, 0)", "conduction_bottom_at": "zone-boundary point k = (0.5, 0, 0)", "least_direct_gap_eV": 4.33, "least_direct_gap_at": "zone-boundary point k = (0.5, 0, 0)", "band_gap_with_spin_orbit_eV": 4.3, "sizes_of_the_largest_moments_within_atomic_spheres_μB": {"F": 0.48}}, "structure": {"cell": {"a": 4.688, "b": 4.688, "c": 7.558, "alpha": 92.34, "beta": 92.19, "gamma": 91.71}, "sites": [["K", "1a", 0, 0, 0], ["Li", "2i", 0.4765, 0.5065, 0.304], ["Sn", "1b", 0, 0, 0.5], ["F", "2i", 0.2169, 0.177, 0.3137], ["F", "2i", 0.2227, 0.2022, 0.6963], ["F", "2i", 0.2777, 0.6891, 0.5035], ["F", "2i", 0.33, 0.5513, 0.0625]], "relaxed_in": "r²SCAN", "starting_structure": "a calculated one from the Alexandria database"}, "ground_state": {"method": "r²SCAN", "program": "dft", "energy_above_hull_meV_per_atom": 50, "band_gap_eV": 2.39, "band_gap_with_spin_orbit_eV": 2.38, "magnetic_order": "ferromagnetic", "kind_of_order_is_decided_in_this_method": false}, "notes_on_the_results": {"notes": ["Both edges belong to the minority spin.", "Spin–orbit coupling doesn't change the gap in r²SCAN on this structure, and so is taken not to change HSE06's.", "The remaining notes are on the crystal's structure and ground state.", "The magnetic order is undecided, since the lowest states are too close to rank with confidence.", "The gap depends on the order: in r²SCAN and on the same k-points, another state, with opposed spins and no net moment, has a gap that is 0.05 eV wider."]}, "run_times": {"this_property": ["HSE06 single point with band energies (12 atoms, 50 k-points, bands at 7 k-points, spin-polarised): 33 s on 16 vCPUs (Intel Xeon)."]}}